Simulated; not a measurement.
{"formula": "IrPt", "space_group": "P4/nmm", "property": "electric field gradients and quadrupole couplings", "method": {"name": "r²SCAN", "program": "dft", "known_error": "These runs use's own PAW data, which differ from the ground state's."}, "notes": ["The gradients are for atoms at rest. Vzz is the tensor's principal value of largest size. A coupling is the size of eQVzz/h, for the isotope's tabulated quadrupole moment Q (Stone, IAEA, INDC(NDS)-0833, 2021).", "Spin–orbit coupling is left out, which can move the gradients at and beside Ir and Pt. In our tests it moved some heavy elements' by next to nothing, and Bi's in Bi₂Se₃ by over half.", "We haven't compared a gradient at Pt with measurement, so the known error doesn't cover it."], "caution": "Some of these results are doubtful; see the notes after them.", "structure": {"origin_choice": 2, "cell": {"a": 2.744, "c": 7.844}, "sites": [["Ir", "2c", 0.25, 0.25, 0.1151], ["Pt", "2c", 0.25, 0.25, 0.6329]], "relaxed_in": "r²SCAN", "starting_structure": "a calculated one from the Alexandria database"}, "values": {"sites": {"Ir": {"Vzz_1e21_V_per_m2": -2.25, "asymmetry": 0.0, "Vzz_axis": "along c", "isotope": "191Ir", "quadrupole_coupling_size_MHz": 44.3, "highest_NQR_line_MHz": 22.2}, "Pt": {"Vzz_1e21_V_per_m2": 0.72, "asymmetry": 0.0}}}, "ground_state": {"method": "r²SCAN", "program": "dft", "energy_above_hull_meV_per_atom": 15, "magnetic_order": "none"}, "notes_on_the_results": {"notes": ["At Ir, a coarser mesh of k-points changes the gradient by 8%.", "By Löwdin's projections in the DFT code, Ir's d orbitals hold 7.84 electrons, and dxy + dx²−y² − (dxz + dyz)/2 − dz² is −0.02, with z along the axis of Vzz. These counts move charge from anions to cations, so they compare only between sites with like neighbours, and to about 0.03 electron. A positive imbalance makes Vzz more positive, but uneven p orbitals, which aren't counted, often outweigh it.", "The gradient at Pt is what is left of large parts that cancel.", "The gradient at Ir is less sure than the known error says.", "At Pt, a coarser mesh of k-points may change the gradient by up to a quarter, or by 0.04 × 10²¹ V/m² where it is small."]}, "run_times": {"this_property": ["r²SCAN single point with electric field gradients (4 atoms, 16,820 k-points): 77 s on 4 vCPUs (Intel Xeon).", "r²SCAN single point with electric field gradients on a coarser k-mesh as a check (4 atoms, 6,300 k-points): 36 s on 4 vCPUs (Intel Xeon).", "r²SCAN single point (4 atoms, 3,468 k-points): 19 s on 4 vCPUs (AMD EPYC).", "Together these used 8.8 vCPU-minutes."]}}